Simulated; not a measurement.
{"formula": "Sc6Bi5Sb", "space_group": "C2/m", "property": "Mössbauer parameters", "of": {"nucleus": "121Sb"}, "method": {"name": "r²SCAN+rVV10", "program": "dft", "known_error": "In our tests its isomer shifts missed 16 measured ones by 0.5 mm/s on average, and its quadrupole couplings missed 83 measured ones of various elements, three of them Sb's, by 10% in the median."}, "notes": ["The parameters are for atoms at rest. Velocities are for the γ ray of 37.13 keV. The coupling is eQVzz, for the ground level's tabulated quadrupole moment Q of −543 mb (Stone, IAEA, INDC(NDS)-0833, 2021).", "The isomer shift is against InSb, from the density at the nucleus by a straight line that is fitted to the measured shifts of 16 sites. In our tests that line put InSb itself at +0.47 mm/s, and not at zero. How well it ranks similar crystals hasn't been tested.", "Spin–orbit coupling is left out, which can move the gradients at and beside Bi and Sb. In our tests it moved some heavy elements' by next to nothing, and Bi's in Bi₂Se₃ by over half."], "caution": "Some of these results are doubtful; see the notes after them.", "values": {"sites": {"Sb": {"isomer_shift_mm_per_s": 1.37, "quadrupole_coupling_mm_per_s": -0.14}}}, "structure": {"cell": {"a": 7.302, "b": 12.642, "c": 7.307, "beta": 109.45}, "sites": [["Sc", "4i", 0.2541, 0, 0.749], ["Sc", "8j", 0.2468, 0.3354, 0.7471], ["Bi", "2a", 0, 0, 0], ["Bi", "4g", 0, 0.3317, 0], ["Bi", "4h", 0, 0.1663, 0.5], ["Sb", "2d", 0, 0.5, 0.5]], "relaxed_in": "r²SCAN+rVV10", "starting_structure": "a calculated one from the Alexandria database"}, "ground_state": {"method": "r²SCAN+rVV10", "program": "dft", "energy_above_hull_meV_per_atom": 7, "magnetic_order": "none"}, "notes_on_the_results": {"notes": ["At Sb, a coarser mesh of k-points changes the quadrupole coupling by 0.04 mm/s.", "So its gradient, in 10²¹ V/m², isn't given as a value: Vzz = +0.33 towards a neighbouring Sc and η = 0.04.", "By Löwdin's projections, Sb's valence shell holds 1.61 s and 4.12 p electrons, of which the p orbital along the axis of Vzz holds 1.37 electrons, and the two across it 1.37 each on average. These counts move charge from anions to cations, so they compare only between sites with like neighbours, and to about 0.03 electron. In our tests an imbalance of under 0.2 electron followed the gradient poorly. In a few test crystals an s electron was worth about −19 mm/s of shift, and a p electron +1."]}, "run_times": {"this_property": ["r²SCAN+rVV10 single point with electric field gradients, 2 runs (12 atoms): 15 s (288 k-points) and 24 s (576 k-points) on 16 vCPUs (AMD EPYC).", "r²SCAN+rVV10 single point (12 atoms, 288 k-points): 22 s on 16 vCPUs (AMD EPYC).", "Together these used 16 vCPU-minutes."]}}